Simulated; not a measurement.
{"formula": "Cs2CeSnS4", "space_group": "P2/m", "property": "relaxed structure and formation energy", "method": {"name": "r²SCAN+rVV10", "program": "dft", "known_error": "On compounds with a large volume per atom in our tests, it missed measured formation enthalpies by 0.06 eV per atom and volumes by 1.7% on average. Its competing phases and elements may have used any of our builds. Put on one zero, their energies agreed within 0.13 meV per atom in nine of ten, but about one magnetic run in fifty ended in another state."}, "notes": ["A learned potential took the relaxation's first steps, and DFT finished it. No distortion of lower symmetry was looked for, except any that an order of spins or orbitals brings, so the crystal may be unstable against one.", "The values with spin–orbit coupling rest on a further run, with no atom moved. All the others leave it out.", "The hull is built from a list of measured and predicted phases of these elements, in the same method. Most of those were relaxed by a learned potential and then loosely by DFT, which in a few left the potential's cell as it was.", "A label such as Cs1 counts that element's sites, in the structure's order.", "The formation energy is relative to bcc Cs, fcc Ce, grey Sn and orthorhombic S₈.", "Our list of phases has no other structure of this formula, so none was compared.", "r²SCAN leaves the 4f electron of trivalent Ce at the Fermi level, which can make an insulator a metal. A partly filled 4f shell has several states in r²SCAN, and a calculation can end in one that is up to 0.1 eV per atom above the lowest.", "Its two gaps alone don't show whether spin–orbit coupling has inverted the bands.", "With spin–orbit coupling a gap in r²SCAN+rVV10 is usually too narrow, unless the bands are inverted, so it needn't be nearer the real one than the gap without."], "caution": "Some of these results are doubtful; see the notes after them.", "values": {"formation_energy_eV_per_atom": -1.489, "energy_above_hull_meV_per_atom": 83, "cohesive_energy_eV_per_atom": 4.2, "band_gap_eV": 0.29, "gap_is_direct": false, "least_direct_gap_eV": 0.31, "density_g_per_cm3": 4.49, "volume_Å3_per_atom": 30.17, "magnetic_order": "none", "formation_energy_with_spin_orbit_eV_per_atom": -1.488, "band_gap_with_spin_orbit_eV": 0.16, "least_direct_gap_with_spin_orbit_eV": 0.19, "dimensions_of_bonding": 3, "is_polar": false, "nearest_neighbours_Å": {"Ce–S": 2.71, "Sn–S": 2.88, "Cs–S": 3.43}, "neighbours": {"Cs1": "6 S (2 at 3.43 and 4 at 3.45 Å)", "Cs2": "6 S (4 at 3.52 and 2 at 3.56 Å)", "Ce": "6 S (2 at 2.71 and 4 at 2.79 Å) [CeS₆ octahedron, angles 83 to 97°]", "Sn": "6 S (2 at 2.88 and 4 at 2.89 Å) [SnS₆ octahedron, angles 81 to 99°]", "S1": "2 Ce at 2.79 Å, 1 Sn at 2.88 Å and 3 Cs (1 at 3.43 and 2 at 3.52 Å)", "S2": "1 Ce at 2.71 Å, 2 Sn at 2.89 Å and 3 Cs (2 at 3.45 and 1 at 3.56 Å)"}, "lowest_mixture_of_other_formulas": [{"formula": "CsSnS2", "space_group": "Pnma", "share_of_atoms": 0.5, "formation_energy_eV_per_atom": -1.012, "structure_is_from": "Alexandria"}, {"formula": "CsCeS2", "space_group": "P6_3/mmc", "share_of_atoms": 0.5, "formation_energy_eV_per_atom": -2.132, "structure_is_by_analogy": true}], "energy_above_that_mixture_meV_per_atom": 83}, "structure": {"cell": {"a": 7.314, "b": 4.178, "c": 8.239, "beta": 106.52}, "sites": [["Cs", "1a", 0, 0, 0], ["Cs", "1e", 0.5, 0.5, 0], ["Ce", "1f", 0, 0.5, 0.5], ["Sn", "1g", 0.5, 0, 0.5], ["S", "2m", 0.2178, 0, 0.6826], ["S", "2n", 0.2544, 0.5, 0.3166]], "relaxed_in": "r²SCAN+rVV10", "before_relaxation": {"source": "a calculated one from the Alexandria database", "space_group": "P2/m", "cell": {"a": 7.41, "b": 4.247, "c": 8.294, "beta": 106.76}, "sites": [["Cs", "1a", 0, 0, 0], ["Cs", "1e", 0.5, 0.5, 0], ["Ce", "1f", 0, 0.5, 0.5], ["Sn", "1g", 0.5, 0, 0.5], ["S", "2m", 0.2145, 0, 0.681], ["S", "2n", 0.2517, 0.5, 0.3177]]}}, "notes_on_the_results": {"notes": ["With a gap as narrow as this crystal's, r²SCAN+rVV10 can put the wrong valley lowest, as it does in Ge.", "Through its 6 S, Ce shares edges with 2 Ce and 4 Sn. Through its 6 S, Sn shares edges with 4 Ce and 2 Sn. That count leaves out Cs.", "No lower state came from starting with parallel or opposed spins.", "The band gap is indirect, from the zone-boundary point k = (0.5, 0, 0) to the zone-boundary point k = (0.5, 0.5, 0). The least direct gap lies at the zone-boundary point k = (0, 0.5, 0.5). Here k is in the reciprocal axes of the conventional cell.", "In r²SCAN+rVV10, a gap as narrow as this crystal's is often half the real one, or less.", "Its Ce comes out tetravalent, with no moment, which is doubtful in a compound without N, O, F or Cl: in our tests Ce was trivalent in all 30 such compounds that had a gap and a measured structure, though most of their formulas ask for that. So the real crystal, if it exists, may have moments on Ce, and then a narrower gap or none, whatever the method's usual error."]}, "run_times": {"relaxation_and_ground_state": ["The learned potential PET-MAD, first guess at the structure, which DFT may not use (8 atoms): 12 s on 4 vCPUs (AMD EPYC).", "r²SCAN+rVV10 single point, 11 runs (8 atoms): from 11 s (50 k-points) to 33 s (192 k-points) on 4 vCPUs (Intel Xeon), summing to 3.5 min.", "r²SCAN+rVV10 single point, 7 runs (16 atoms, spin-polarised, light settings): from 8 s to 14 s (both of those: 24 k-points) on 16 vCPUs (Intel Xeon), summing to 77 s.", "r²SCAN+rVV10 relaxation (8 atoms, 80 k-points, 5 steps): 12 s on 16 vCPUs (Intel Xeon).", "r²SCAN+rVV10 single point with band energies, 2 runs (8 atoms, 100 k-points): 11 s (bands at 45 k-points) and 13 s (bands at 170 k-points) on 16 vCPUs (Intel Xeon).", "r²SCAN+rVV10 single point with band energies (8 atoms, 100 k-points, bands at 9 k-points): 16 s on 4 vCPUs (Intel Xeon).", "r²SCAN+rVV10+SOC single point with band energies, 2 runs (8 atoms, 50 k-points): 13 s (bands at 12 k-points) and 19 s (with a search for the band edges over many further k-points) on 16 vCPUs (Intel Xeon).", "Together these used 55 vCPU-minutes."]}}